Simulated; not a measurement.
{"formula": "Cs2TlMnBr6", "space_group": "Fm-3m", "property": "magnetic ground state among collinear orders", "method": {"name": "r²SCAN+U+rVV10 (U = 1.7 eV on Mn)", "program": "dft", "known_error": "On oxides and halides with a U in our tests, it told rightly whether a magnet has a net moment or is an antiferromagnet in 158 of 184, missed measured ordered moments by 0.3 μB on average, and gave an order to 10 of 11 that really have none. Its competing phases and elements may have used any of our builds. Put on one zero, their energies agreed within 0.13 meV per atom in nine of ten, but about one magnetic run in fifty ended in another state."}, "notes": ["The moments are spins alone, and a site's is that within a sphere whose radius is about 0.4 of its atom's shortest bond.", "The values with spin–orbit coupling rest on a further run, with no atom moved and the spins started along c. All the others leave it out."], "caution": "Some of these results are doubtful; see the notes after them.", "values": {"magnetic_order": "antiferromagnetic", "kind_of_order_is_decided_in_this_method": true, "net_moment_μB_per_formula_unit": 0.0, "site_moments_μB": {"Tl": [0.05, -0.05], "Mn": [4.37, -4.37]}, "with_spin_orbit": {"sizes_of_spin_moments_μB": {"Mn": 4.37}}, "without_it_on_the_same_k_points": {"sizes_of_spin_moments_μB": {"Mn": 4.37}}, "list_of_orders": [{"order": "the ground state's order (spins opposed in 2/3 of the Mn–Mn pairs at 7.86 Å)", "energy_meV_per_magnetic_atom": -19.2}, {"order": "parallel spins", "energy_meV_per_magnetic_atom": 0}, {"order": "spins opposed in half of the Mn–Mn pairs at 7.86 Å", "energy_meV_per_magnetic_atom": 8.9}]}, "structure": {"cell": {"a": 11.117}, "sites": [["Cs", "8c", 0.25, 0.25, 0.25], ["Tl", "4a", 0, 0, 0], ["Mn", "4b", 0.5, 0.5, 0.5], ["Br", "24e", 0.264, 0, 0]], "relaxed_in": "r²SCAN+U+rVV10 (U = 1.7 eV on Mn)", "starting_structure": "a calculated one from the Alexandria database"}, "ground_state": {"method": "r²SCAN+U+rVV10", "program": "dft", "energy_above_hull_meV_per_atom": 35}, "notes_on_the_results": {"notes": ["By their coarse meshes of k-points, the list's energies can be several meV off.", "Spins are opposed in 2/3 of the Mn–Mn pairs at 7.86 Å and in none at 11.12 Å. The spins form alternating (100) layers, 5.6 Å apart. With its spins parallel, the net moment is 4.29 μB per formula unit, which counts the spin outside the spheres too.", "This is the lowest state found from seven collinear starts. The list's distances and energies, per Mn, are from rougher runs with fewer k-points, on the structure relaxed from parallel spins. With the two compared states relaxed and with the full k-points, this state lies 22 meV per Mn below parallel spins.", "In its magnetic order, a distortion strains the crystal by up to 0.2%, which is averaged out in the structure that is given.", "The electrons with a U may settle in several states, and this is the lowest that a search found in this cell.", "The crystal comes out as a metal with its U, which suits insulators: a U favours moments, and an order of charges or orbitals that would open a gap can be missed."]}}